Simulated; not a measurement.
{"formula": "BiMg2FeO6", "space_group": "R3", "property": "magnetocrystalline anisotropy and orbital moments", "method": {"name": "r²SCAN with spin–orbit coupling, in the projected form, by second variation", "program": "dft", "known_error": "On insulators with first-row d³ or high-spin d⁵ ions in our tests, it missed the measured anisotropy by up to 0.35 meV per magnetic atom. On eight of those in the DFT code, second variation missed by up to 0.13 meV, which was half of that crystal's measured value, and gave the wrong sign for one with a tiny anisotropy. r²SCAN has no unique form for spins that can tilt. On 60 random magnets with small cells, in the DFT code but with older PAW data and coarser k-meshes, the spin–orbit part in its multicollinear form, which we trust less, differed from the projected form's by a median of 21%, and had the other sign for 6. In the projected form, second variation came within 10% of self-consistent runs for 56 of the 58 of those that had both."}, "notes": ["The anisotropy is for 0 K, and includes the dipolar energy. We haven't tested the orbital moments against measurements.", "An element's sites are numbered as they come in the structure.", "The remaining notes are on the crystal's structure and ground state.", "In our tests on oxides, the gap in r²SCAN with a U missed measured ones by 0.5 eV on average, and was about as often too wide as too narrow.", "r²SCAN+U can choose the wrong magnetic order, or give one to a crystal that really has none."], "caution": "Some of these results are doubtful; see the notes after them.", "values": {"anisotropy_constant_MJ_per_m3": 0.0017, "anisotropy_energy_meV_per_magnetic_atom": 0.0012, "hard_axis": "[1 0.12 −0.37]", "direction_is_clear_of_the_known_error": false, "orbital_moments_μB": {"spins along [0.38 1 −0.01]": {"Fe": 0.015}, "spins along [1 0.18 0.33]": {"Fe": 0.015}}}, "structure": {"cell": {"a": 5.235, "c": 14.054}, "sites": [["Bi", "3a", 0, 0, 0], ["Mg", "3a", 0, 0, 0.2082], ["Mg", "3a", 0, 0, 0.7088], ["Fe", "3a", 0, 0, 0.4973], ["O", "9b", 0.0091, 0.6986, 0.1042], ["O", "9b", 0.0391, 0.3707, 0.2687]], "relaxed_in": "r²SCAN+U (U = 2.5 eV on Fe)", "starting_structure": "a calculated one from the Alexandria database"}, "ground_state": {"method": "r²SCAN+U", "program": "dft", "energy_above_hull_meV_per_atom": 21, "magnetic_order": "antiferromagnetic"}, "notes_on_the_results": {"notes": ["In the calculated order, spins are opposed in 2/3 of the Fe–Fe pairs at 5.24 Å and in 2/3 at 5.58 Å. The real crystal's pattern can be another.", "Spin–orbit coupling is added to the collinear state by second variation. In r²SCAN the spin moments within atomic spheres are Fe ±3.87, O1 ±0.11, O2 ±0.05 μB. This calculation leaves out the U, so its moments and gap differ from the ground state's. Without spin–orbit coupling, and on a rough k-mesh, the gap is about 1.3 eV.", "The easiest direction comes out as [0.38 1 −0.01]. Spins along [1 0.18 0.33] cost 0.0012 meV per magnetic atom more, and along [1 0.12 −0.37], the hardest, 0.1877. The barrier between the first two is K = 0.0017 MJ/m³. K is less than semilocal functionals usually miss by in an insulator, so which direction is easier isn't settled. The order has less symmetry than the crystal, and this is for the domain whose spins are reversed by the shortest step along [110] and kept by that along b.", "In meV per magnetic atom, the energy along [1 0.18 0.33] less that along [0.38 1 −0.01] is made of −0.0032 from spin–orbit coupling in second variation and +0.0044 from the dipolar fields between the atoms (without a sample's shape). Half the change in each element's spin–orbit energy is Bi −0.0071, Mg +0.0001, Fe +0.0069, O −0.0043. That splits what two elements cause together equally between them, and would add up to the first part if second order were exact.", "Orbital moments are means over a site's atoms, projected on orthogonalised (Löwdin) atomic orbitals, in second variation, and positive where parallel to the atom's spin.", "The elements' parts nearly cancel, so second variation may be far off a self-consistent result.", "The dipolar part is summed over the spin density of the run without spin–orbit coupling. It leaves out each atom's field on itself, taking an atom to be all the points that lie nearest to it. With touching spheres as the atoms, it would be +0.0024 meV per magnetic atom, in place of +0.0044.", "In its projected form, r²SCAN sees the spin density only along the direction that is being tested, so a tilt of the spins away from that direction has no exchange field.", "The finest k-mesh has 384 points, with a smearing of 0.05 eV. The directions are compared by their free energies at that smearing. The PAW data and the cutoff, of 594 eV, are the defaults of the DFT code."]}, "run_times": {"this_property": ["r²SCAN single point (20 atoms, 48 k-points, spin-polarised): 52 s on 4 vCPUs (Intel Xeon).", "NumPy and SciPy, dipolar sum over the spin density: 17 s on 4 vCPUs (Intel Xeon).", "r²SCAN single point with force-theorem magnetic anisotropy, continued from the converged state, 2 runs (20 atoms, 48 k-points, spin-polarised): 4.4 min and 17 min (384-point k-mesh for the non-self-consistent bands) on 4 vCPUs (Intel Xeon).", "Together these used 91 vCPU-minutes."]}}